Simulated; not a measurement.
{"title": "A matched pair for the selective deposition of HfO₂: HfCl₄, with no inhibitor, on Cu(111) and on Ta₂O₅", "precursor": "HfCl₄ [hafnium tetrachloride]", "series": ["Selective deposition: each precursor, with no inhibitor, on two surfaces. The first is bare Cu(111), and the second is amorphous Ta₂O₅ with 4.7 OH per nm²", "Selective deposition: HfCl₄ [hafnium tetrachloride], with no inhibitor, on two surfaces. The first is bare Cu(111), and the second is each member in turn"], "method": "Plane-wave PAW DFT, on periodic slabs. Learned potentials quenched any glass and proposed the poses and paths, and r²SCAN+rVV10 refined the lowest, so it gives the structures, bond lengths and charges. The other functionals' energies are single points on those structures, with hybrids only where the slab has a gap. A lower pose or path may exist, and only a few sorts of first reaction were searched.", "known_errors": "Such calculations failed our test of whether they predict a measured selectivity. A kinetic rule, which we fixed beforehand, turned their energies into a call of growth on one surface, on the other, or with no selectivity. It was right for 22 of 50 published cases (44%), where always saying “no selectivity” is right for 25. Of the 25 selective cases it got 6 and had 3 backwards, and it called 9 of the other 25 selective. Where all the functionals agreed it was right for 19 of 38. On 24 further cases it got 11, as does that same guess. This tests the slabs, the energies and that rule together, and says nothing of any one energy's accuracy. The simpler comparisons of rates that are given here weren't tested themselves, and neither they nor the methods' agreement should be read as a forecast of whether or where a film grows. Each surface is one small, ideal patch, which is taken to stay as it is. A rate is that of the most reactive site that was found, however scarce, so a face with few such sites can seem as reactive as one with many. Steps, grain boundaries, dirt, later reactions, the precursor's decomposition in the gas and the growth of nuclei are left out, so a ratio of first steps' rates isn't a film's selectivity. This method's transition states missed our check against measurements: r²SCAN+rVV10 put 18 of 19, mostly of small molecules on silicon and metals, lower against the gas than experiments do, and was off by 0.38 eV on average (76% of their mean size, or 3.7 decades in a rate at 250 °C), and rev-vdW-DF2 by 0.30 eV (59%). A second check judged r²SCAN+rVV10's mean errors by pass marks that we fixed beforehand. Its measurements are mostly of small molecules, and its desorptions mostly of weakly bound ones, near 200 K. The 55 free-energy barriers to desorption from metals were 22% off, mostly too high, which passes, but is no better than guessing one value for all (rev-vdW-DF2 was 30% off, mostly too low, and misses). Without Au and Ag r²SCAN+rVV10's error is 32%, which would miss. The 31 on bare oxides and graphite were 18% off, which passes (rev-vdW-DF2 was 29% off, and misses). The 20 prefactors of desorption were 1.5 decades off, mostly too high, which only just passes, but is no better than guessing one value for all. The 16 free-energy barriers to a first reaction on metals were 26% off, mostly too low, which misses (rev-vdW-DF2 was 26% off, mostly too low, and misses). The 14 free-energy barriers to a layer's decomposition on metals were 51% off, mostly too high, which misses, and is no better than guessing one value for all (rev-vdW-DF2 was 50% off, and misses). The worst was four times too high, in a perfect layer that left its fragments no free site, and 3 more layers gave no value. The 10 chances that a precursor reacts at a collision were 4.2 decades off, too high in 8, which misses, and is no better than guessing one value for all (rev-vdW-DF2 was 4.0 decades off, too high in 8, and misses). About half of those references are our estimates from the dose that saturates a face, whereas the calculation is for its best site. The 12 chances that H₂ or CH₄ reacts at a collision with a metal were 1.6 decades off, too high in 12, which passes (rev-vdW-DF2 was 1.0 decades off, too high in 10, and passes). The 43 full layers' densities were 27% off, which misses. On metals the outcome was right for 42 of 43 molecules that react on heating, and 18 of 27 that leave whole, which misses. Another 5 of its slowest cases hadn't ended. No rate was checked for a precursor of Mo, Ru or Hf, on a native oxide, or for any precursor on a layer. The Ta₂O₅ slab isn't in its lowest form. The values here count from the slab as it was prepared, unless they say otherwise.", "definitions": "Energies are electronic ones, in eV, with no zero-point term. A binding energy, a top and a reaction energy count from the surface and the molecule apart, and are negative where they lie lower. A reaction's top is its highest saddle, or what stands in for one, and its products may lie higher still. Its barrier is that top above the whole molecule's bound state, as it's given. No barrier was searched between that state and the gas or a path's start, so the desorption barrier is taken as the binding's size. A reaction's values are those of the site where its path was followed, and its product may lie lower at another. A table of the fastest reaction's rates takes each method's own fastest at each temperature. A star marks what is bound to the surface, and ·H a molecule or ligand that has taken up a hydrogen.", "rates": {"about": "Rates are by transition-state theory, from each named method's energies on r²SCAN+rVV10's structures, with a value for each temperature. The spread is the range of the methods' logarithms. rev-vdW-DF2 and optB88-vdW are close kin, so their agreement shows little. Gases are ideal, with their translation, rigid rotation, symmetry number and spin. Calculated vibrations are r²SCAN+rVV10's harmonic ones, of the whole molecule and of the surface's light atoms that it engages. A small imaginary one counts as real, and any under 50 cm⁻¹ is raised to that. Estimated vibrations come from a rule of ours, which turns a gas's rigid motions into soft vibrations and is fitted to calculated ones, so their prefactors are only typical ones. On 919 calculated states, most of them outside that fit, it misses the free energy's thermal part by 12% on average (about 13-fold in a rate at 280 °C), and by far more with bulky ligands, so it's shifted to match a like calculated state where there is one. Every site is taken to cover 0.2 nm², to match the calculated one, to ignore its neighbours and to trap each molecule that strikes it while it's empty. Desorption follows from that by detailed balance. “At once” marks a constant over kT/h, about 10¹³ s⁻¹, where this theory fails and no spread is given. A reaction's rate is how fast an unreacted site is converted for good, if that were its only reaction. A product can fall back until its by-product leaves, or until a further step uses it up, which is assumed to take a second. Only the time that a site spends unreacted is counted, so a rate can exceed that step's. The rate includes the wait for a molecule, so it can't exceed the collisions, and methods that all reach that limit may still differ on the barrier. Tunnelling, other conformers and a weakly bound molecule's free gliding are left out, so the spread isn't the whole error. These are single steps on an ideal face, and not rates of growth.", "celsius": [150, 250, 350], "pressures_Pa": {"precursor": 10}}, "surfaces": {"Cu(111)": {"is": "bare Cu(111)", "work_function_eV": {"r²SCAN+rVV10": 4.93}}, "Ta₂O₅": {"is": "amorphous Ta₂O₅ with 4.7 OH per nm²", "note": "This is one patch of 1.3 nm² of one glass, whose sites differ from each other and from other patches'.", "slab's_band_edges_from_the_vacuum_eV": {"r²SCAN+rVV10": {"highest_filled": -6.63, "lowest_empty": -2.87}, "HSE06-D3(BJ)": {"highest_filled": -7.41, "lowest_empty": -2.54}}}}, "precursor_on_the_clean_surfaces": {"Cu(111)": {"cell": "0.88 nm², 64 atoms before the gas, 4×4 k-points and 510 eV", "whole_molecule": {"held_by": "4 bonds between its Hf and the face's Cu and 3 bonds between its Cl and the face's Cu", "shortest_distances_Å": {"its Hf to the face's Cu": 2.51, "its Cl to the face's Cu": 2.43}, "its_most_stretched_bond": "Hf–Cl, by 8%", "bader_charge_of_the_bound_molecule_e": -0.3, "binding_energy_eV": {"r²SCAN+rVV10": -1.24, "rev-vdW-DF2": -0.72, "optB88-vdW": -0.78, "spread": "0.52 eV (42%)"}, "vibrations": "calculated", "desorption": {"log10_prefactor_per_second_at_250_C": 16.5, "log10_rate_constant_per_second": {"r²SCAN+rVV10": [3.0, 5.6, 7.4], "rev-vdW-DF2": [9.2, 10.6, 11.6], "optB88-vdW": [8.5, 10.1, 11.1], "spread": [6.2, 5.0, 4.2]}}}, "fastest_reaction_by_r²SCAN+rVV10_at_250_C": {"equation": "HfCl₄ → HfCl₃* + Cl*", "doubts": ["Some of these results are doubtful; see the notes after them."], "sort": "scission of its Hf–Cl bond", "lengths_at_its_top_Å": {"Hf–Cl, parting": 2.95}, "bader_charge_of_the_gas's_atoms_at_its_end_e": -0.21, "barrier_eV": {"r²SCAN+rVV10": 0.13, "rev-vdW-DF2": 0.08, "optB88-vdW": 0.08, "spread": "0.05 eV (38%)"}, "top_eV": {"r²SCAN+rVV10": -1.11, "rev-vdW-DF2": -0.64, "optB88-vdW": -0.7, "spread": "0.47 eV (42%)"}, "reaction_energy_eV": {"r²SCAN+rVV10": -1.19, "rev-vdW-DF2": -0.71, "optB88-vdW": -0.77, "spread": "0.48 eV (40%)"}, "vibrations": "calculated", "log10_prefactor_per_second_at_250_C": 12.8, "notes_on_the_results": {"doubts": ["By r²SCAN+rVV10 at 250 °C its product mostly falls back, so its rate rests on the assumed further step, and would be higher if that is quicker, as when its parts move apart on the metal or one of them desorbs."]}}, "log10_rate_of_the_fastest_reaction_per_site_per_second": {"r²SCAN+rVV10": [0.0, -1.4, -3.1], "rev-vdW-DF2": [-4.6, -6.1, -7.0], "optB88-vdW": [-3.9, -5.5, -6.5], "spread": [4.6, 4.7, 3.9]}}, "Ta₂O₅": {"cell": "1.27 nm², 102 atoms before the gas, 1×1 k-points and 540 eV", "whole_molecule": {"held_by": "2 bonds between its Hf and the face's O, 1 bond between its Cl and the face's Ta and 2 hydrogen bonds between its Cl and the face's H", "shortest_distances_Å": {"its Hf to the face's O": 2.13, "its Cl to the face's Ta": 2.62, "its Cl to the face's H": 2.24}, "its_most_stretched_bond": "Hf–Cl, by 11%", "bader_charge_of_the_bound_molecule_e": -0.06, "binding_energy_eV": {"r²SCAN+rVV10": -2.21, "rev-vdW-DF2": -1.84, "optB88-vdW": -2.1, "HSE06-D3(BJ)": -2.33, "ωB97M-V": -2.36, "spread": "0.52 eV (24%)"}, "vibrations": "calculated", "desorption": {"log10_prefactor_per_second_at_250_C": 17.9, "log10_rate_constant_per_second": {"r²SCAN+rVV10": [-7.1, -2.3, 0.9], "rev-vdW-DF2": [-2.7, 1.3, 3.9], "optB88-vdW": [-5.7, -1.2, 1.9], "HSE06-D3(BJ)": [-8.6, -3.5, -0.1], "ωB97M-V": [-8.9, -3.8, -0.3], "spread": [6.2, 5.1, 4.2]}}}, "fastest_reaction_by_r²SCAN+rVV10_at_250_C": {"equation": "O–H* + HfCl₄ → O–HfCl₃* + HCl", "sort": "exchange of its Cl with the face's O–H", "lengths_at_its_top_Å": {"O–H, parting": 1.37, "H–Cl, forming": 1.44, "Hf–O, forming": 2.04}, "barrier_eV": {"r²SCAN+rVV10": 0.83, "rev-vdW-DF2": 0.7, "optB88-vdW": 0.76, "HSE06-D3(BJ)": 0.78, "ωB97M-V": 0.99, "spread": "0.29 eV (35%)"}, "top_eV": {"r²SCAN+rVV10": -1.38, "rev-vdW-DF2": -1.14, "optB88-vdW": -1.33, "HSE06-D3(BJ)": -1.56, "ωB97M-V": -1.37, "spread": "0.42 eV (30%)"}, "reaction_energy_with_the_by_product_in_the_gas_eV": {"r²SCAN+rVV10": -1.47, "rev-vdW-DF2": -1.23, "optB88-vdW": -1.43, "HSE06-D3(BJ)": -1.6, "ωB97M-V": -1.63, "spread": "0.40 eV (27%)"}, "desorption_barrier_of_the_by_product_eV": {"r²SCAN+rVV10": 0.3, "rev-vdW-DF2": 0.3, "optB88-vdW": 0.33, "HSE06-D3(BJ)": 0.43, "ωB97M-V": 0.23, "spread": "0.20 eV (67%)"}, "vibrations": "calculated and estimated", "log10_prefactor_per_second_at_250_C": 13.5, "notes_on_the_results": {"doubts": ["A path with a saddle 0.28 eV lower was passed over, for its poorer product or its other stages."]}}, "log10_rate_of_the_fastest_reaction_per_site_per_second": {"r²SCAN+rVV10": [4.1, 4.1, 4.1], "rev-vdW-DF2": [4.2, 4.1, 4.1], "optB88-vdW": [4.1, 4.1, 4.1], "HSE06-D3(BJ)": [4.1, 4.1, 4.1], "ωB97M-V": [3.2, 4.1, 4.1], "spread": [1.0, 0.0, 0.0]}, "other_reactions": [{"equation": "HfCl₄ → HfCl₃* + Cl*", "doubts": ["Some of these results are doubtful; see the notes after them."], "r²SCAN+rVV10": {"reaction_energy_eV": -2.2}, "notes_on_the_results": {"doubts": ["At 250 °C its product mostly falls back.", "Its top has no imaginary vibration among the atoms that were moved, so it's very flat, or needs more of the face to move."]}}]}}, "comparison": {"about": "These are calculated steps on ideal slabs, and no forecast of whether or where a film grows, even where the methods agree. A rule that we built on such steps called 22 of 50 published cases of selective deposition rightly (44%), where always saying “no selectivity” gets 25. What follows comes from the same states as the rates above. The precursor's uptake is how often an empty site gains it for at least a second. Where the bound molecule stays that long, every collision is assumed to count, less any that a calculated saddle before that state turns back. Otherwise it's the collisions times the chance of its likeliest reaction that leaves its central atom there. It has a range where a product can fall back or carry that atom off, or where the whole molecule, if it ignored its neighbours, would fill most sites but leaves within a second, as the further step that uses that state up takes a second or no time. Where r²SCAN+rVV10 has a by-product leave within that second, its calculated exit is the further step, and gives no range.", "log10_of_the_precursor's_uptake_on_Cu(111)_over_that_on_Ta₂O₅": {"r²SCAN+rVV10": ["-3.0 to 0.0", "-5.5 to 0.0", "-7.2 to 0.0"], "rev-vdW-DF2": ["-8.8 to 0.0", "-10.2 to 0.0", "-11.1 to -0.1"], "optB88-vdW": ["-8.1 to 0.0", "-9.6 to 0.0", "-10.6 to 0.0"], "spread": [5.8, 4.7, 3.9]}, "at_250_C": "By r²SCAN+rVV10, on Cu(111) the precursor is taken up by reacting (HfCl₄ → HfCl₃* + Cl*), at about 10^-1 s⁻¹, or at about 10^4 s⁻¹ if that product, which can fall back, is used up at once. On Ta₂O₅ the precursor binds by 2.2 eV and stays, and is assumed to be taken up at every collision, which is an upper limit, as any barrier on its way in is left out. Its calculated uptake is left undecided between the two by all 3 methods."}, "run_times": {"about": "Measured hours of all the calculations that this pair draws on, most of which other records share. A card is a GPU.", "programs": ["dft", "dft", "PET-MAD-S 1.6.0", "simple-dftd3 1.7"], "r²SCAN+rVV10": {"core_hours": 111.47}, "rev-vdW-DF2": {"core_hours": 11.68}, "optB88-vdW": {"core_hours": 11.29}, "HSE06-D3(BJ)": {"core_hours": 0.11, "card_hours": 0.05}, "ωB97M-V": {"core_hours": 0.23, "card_hours": 0.11}, "searches, and other runs": {"core_hours": 61.03, "card_hours": 0.08}}}